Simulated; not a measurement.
{"formula": "C6H6BFO2", "space_group": "P2_1/c", "property": "band gap under pressure", "method": {"name": "r²SCAN+rVV10, from cells of slightly less and more volume with the shape and atoms relaxed, at 0 K", "program": "dft", "known_error": "In our tests of r²SCAN on nine mostly stiff crystals without moments, the gap's dE/d ln V was on average 1.0 eV from the measured one and its dE/dP 7 meV per GPa, though a soft crystal's error per GPa can be many times that."}, "notes": ["Its molecules, chains or layers are only weakly bound to one another, so the modulus, and any slope per GPa, is rough.", "The remaining notes are on the crystal's structure and ground state.", "In a crystal of molecules, the gap in r²SCAN+rVV10 was typically 35 to 45% narrower than by G₀W₀ in our tests."], "structure": {"cell": {"a": 5.496, "b": 5.002, "c": 21.31, "beta": 87.34}, "sites": [["C", "4e", 0.018, -0.0009, 0.3894], ["C", "4e", 0.0187, 0.1903, 0.3414], ["C", "4e", 0.1536, 0.6837, 0.2043], ["C", "4e", 0.1612, 0.2004, 0.6094], ["C", "4e", 0.3335, 0.4884, 0.2025], ["C", "4e", 0.3321, 0.1988, 0.6548], ["H", "4e", 0.1469, 0.6697, 0.7419], ["H", "4e", 0.1574, 0.1556, 0.8389], ["H", "4e", 0.1682, 0.1459, 0.0735], ["H", "4e", 0.295, 0.1072, 0.9429], ["H", "4e", 0.3912, 0.7239, -0.0005], ["H", "4e", 0.4701, 0.4791, 0.2374], ["B", "4e", 0.2159, -0.0033, 0.4398], ["O", "4e", 0.2614, 0.7387, 0.9695], ["O", "4e", 0.3497, 0.2163, 0.4554], ["F", "4e", 0.4935, 0.6094, 0.3467]], "relaxed_in": "r²SCAN+rVV10", "starting_structure": "a measured one from the Crystallography Open Database"}, "values": {"gap_slope_with_pressure_meV_per_GPa": null, "gap_slope_with_log_volume_eV": null, "least_direct_gap_slope_with_log_volume_eV": 1.37, "hydrostatic_bulk_modulus_GPa": 12.8}, "ground_state": {"method": "r²SCAN+rVV10", "program": "dft", "energy_above_hull_meV_per_atom": 225, "band_gap_eV": 4.08, "magnetic_order": "none"}, "notes_on_the_results": {"notes": ["With 2% less and more volume (steps of 0.02 in ln V), and the shape and atoms relaxed, the pressure changes by +0.28 and −0.23 GPa, which is a bulk modulus of 12.8 GPa. Each 1% of volume changes a by 0.44%, b by 0.04% and c by 0.49%, and the angles too.", "The r²SCAN+rVV10 gap changes by −27 meV when squeezed and by +13 meV when stretched. Those make no single slope, as the bottom of the conduction bands moves to another k-point when squeezed. The squeezed side alone gives a dE/d ln V of 1.35 eV and the stretched side 0.64, and neither counts as a result.", "The least direct gap changes by −29 meV when squeezed and by +26 meV when stretched, so its dE/d ln V is 1.37 eV and its dE/dP is −106.6 meV per GPa.", "The remaining notes are on the crystal's structure and ground state.", "Its volume ends 10% smaller than in the measured structure from which it began. The calculation leaves out thermal and zero-point expansion."]}, "run_times": {"this_property": ["r²SCAN+rVV10 relaxation in a fixed cell, 9 runs (64 atoms, 72 k-points): from 12 s (1 step) to 1.7 min (8 steps) on 16 vCPUs, summing to 9.4 min.", "r²SCAN+rVV10 single point with band energies, 3 runs (64 atoms): from 9 s (16 k-points, bands at 30 k-points) to 19 s (18 k-points, bands at 29 k-points) on 16 vCPUs, summing to 46 s.", "Together these used 2.7 vCPU-hours."]}}